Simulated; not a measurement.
{"formula": "LiMg4Os2H13", "space_group": "P6_3/mmc", "property": "point defect", "of": {"defect": "Os on Mg's site", "site": ["Mg", "4e", 0, 0, 0.1493]}, "method": {"name": "HSE06 supercell at one k-point, with the atoms held where r²SCAN left them after a search in PBEsol, and corrected for its size", "program": "VASP 6.6.1, with our DFT code for the band gap and the permittivities, and pydefect 0.10.1 for the correction"}, "notes": ["Where Os has a partly filled d or f shell, its levels are less sure, since its structures and spins come from semilocal functionals, and a hybrid too can misplace such a shell.", "The remaining notes are on the crystal's structure and ground state.", "The gap in r²SCAN is typically 20 to 30% too narrow, by our tests.", "With spin–orbit coupling a gap in r²SCAN is usually too narrow, so it needn't be nearer the real one than the gap without."], "caution": "Some of these results are doubtful; see the notes after them.", "structure": {"cell": {"a": 4.696, "c": 18.359}, "sites": [["Li", "2c", "1/3", "2/3", 0.25], ["Mg", "4e", 0, 0, 0.1493], ["Mg", "4f", "1/3", "2/3", 0.5525], ["Os", "4f", "1/3", "2/3", 0.1046], ["H", "2b", 0, 0, 0.25], ["H", "12k", 0.1648, 0.3296, 0.0514], ["H", "12k", 0.4992, 0.9984, 0.1604]], "relaxed_in": "r²SCAN", "starting_structure": "a calculated one from the Materials Project"}, "values": {"host_band_gap_eV": 4.59, "stable_charges": [4, 3, 2, 1, 0, -2, -4], "further_charges_may_be_stable": true, "transition_levels": [{"charges": "+4/+3", "above_valence_band_eV": 0.99, "below_conduction_band_eV": 3.6}, {"charges": "+3/+2", "above_valence_band_eV": 1.47, "below_conduction_band_eV": 3.12}, {"charges": "+2/+1", "above_valence_band_eV": 1.69, "below_conduction_band_eV": 2.9}, {"charges": "+1/0", "above_valence_band_eV": 2.02, "below_conduction_band_eV": 2.57}, {"charges": "0/-2", "above_valence_band_eV": 2.76, "below_conduction_band_eV": 1.83}, {"charges": "-2/-4", "above_valence_band_eV": 3.75, "below_conduction_band_eV": 0.84}]}, "ground_state": {"method": "r²SCAN", "program": "our DFT code", "energy_above_hull_meV_per_atom": 0, "magnetic_order": "none"}, "notes_on_the_results": {"notes": ["Charges from +4 to −4 were calculated, in a supercell of 160 atoms whose images lie 9.4 Å apart. There, at one mean-value k-point, away from Γ, VASP relaxed 35 defect structures with PBEsol, and then, with r²SCAN, the best at each charge that the defect held. A relaxation stops, often at its first step in the second functional, once it is predicted to gain under 4 meV more in the first or 8 meV in the second, and that gain is counted. One that runs out of steps may have up to 50 meV left. The size correction (after Kumagai and Oba) uses a static permittivity of 8.5 to 18.9 by axis. Of two sites it is on the one that is lowest at a charge of 0, by 0.99 eV in PBEsol. Its other charges were started only there, and on another site its levels may differ.", "VASP then ran HSE06 on nine of the defect's structures and on the perfect cell, with the atoms held. Those are the states that were stable in r²SCAN or might become so, with any other spin that lay lowest in PBEsol but that neither of the two could hold, and the hybrid hasn't tested any other charge. The valence-band top is the perfect cell's highest level, moved by r²SCAN's step from its k-point to the true top, and the gap of 4.6 eV is HSE06's by our DFT code. These values leave out spin–orbit coupling, which narrows the ground state's gap by 0.13 eV.", "As the Fermi level rises through the gap, the defect's charge goes from +4 to +3, then +2, then +1, then 0, then −2, then −4. (+4/+3) lies 0.99 eV above the valence-band top and 3.60 eV below the conduction-band bottom. (+3/+2) lies 1.47 eV above the valence-band top and 3.12 eV below the conduction-band bottom. (+2/+1) lies 1.69 eV above the valence-band top and 2.90 eV below the conduction-band bottom. (+1/0) lies 2.02 eV above the valence-band top and 2.57 eV below the conduction-band bottom. (0/−2) lies 2.76 eV above the valence-band top and 1.83 eV below the conduction-band bottom. It takes more than one electron at once, but there the charge −1 lies 0.08 eV higher, so near that a negative U isn't shown. (−2/−4) lies 3.75 eV above the valence-band top and 0.84 eV below the conduction-band bottom. It takes more than one electron at once, but there the charge −3 lies 0.09 eV higher, so near that a negative U isn't shown.", "Counting from the valence-band top, the study from r²SCAN's energies, in the same gap, has (+4/+3) at 1.06 eV; (+3/+2) at 1.57 eV; (+2/+1) at 1.72 eV; (+1/0) at 2.03 eV; (0/−2) at 2.85 eV; (−2/−4) at 3.79 eV.", "At a charge of 0, it has 5 H at 1.59 to 1.91 Å, where Mg had 4 H at 1.85 to 2.24 Å (of which 2 H are now 2.71 to 2.91 Å away), and lies 0.6 Å off the site, and 2 H atoms have moved 1.1 to 1.3 Å off their sites. At a charge of +1, with one unpaired electron and 73% of the atoms' spin on one Os, it has 6 H at 1.62 to 1.94 Å, where Mg had 4 H at 1.85 to 2.24 Å (of which 2 H are now 2.64 to 2.82 Å away), and lies 0.3 Å off the site, and one H atom has moved 1.4 Å off its site. At a charge of −2, it has 4 H at 1.59 to 1.81 Å, where Mg had 4 H at 1.85 to 2.24 Å (of which 3 H are now 2.52 to 3.49 Å away), and lies 1.1 Å off the site, and one H atom has moved 1.8 Å off its site. At a charge of +2, it has 7 H at 1.59 to 2.16 Å, where Mg had 4 H at 1.85 to 2.24 Å (of which 2 H are now 2.56 to 2.73 Å away), and one H atom has moved 1.7 Å off its site. At a charge of +3, with one unpaired electron and 84% of the atoms' spin on two Os, it has 6 H at 1.74 to 1.90 Å, where Mg had 4 H at 1.85 to 2.24 Å, and lies 0.6 Å off the site, and one H atom has moved 2.0 Å off its site.", "At a charge of 0, HSE06 leaves a force of 0.8 eV/Å, net of any in the perfect cell, on an atom, so that state might gain up to some tenths of an eV by relaxing.", "No charge more positive than +4 was calculated, though it may reach one, so a level may be missing. Each charge's spin was chosen at a k-point that splits degenerate levels, and in PBEsol unless another came close there, so a higher one may be the true one. An electron that might trap itself beside it wasn't sought. Only the nearest neighbours are listed, so longer bonds may be left out.", "The charge +2 is stable by only 0.11 eV, which is within this method's error, so it may not be stable at all. In such a compound of Os, HSE06's gap may be too wide as well as too narrow, and the levels' depths err with it."], "on_the_method": {"known_error": "This sort of defect wasn't checked systematically, but donors' levels deeper than 0.1 eV were 0.3 eV from measured ones on average, and anion vacancies' 0.5 eV."}}, "run_times": {"this_property": ["Our DFT code, HSE06 single point with band energies (40 atoms, 16 k-points, bands at 1 k-point): 35 s on 16 vCPUs (AMD EPYC).", "Our DFT code, r²SCAN single point with band energies (40 atoms, 72 k-points, bands at 4 k-points): 14 s on 4 vCPUs (AMD EPYC).", "Our DFT code, r²SCAN DFPT Γ-point phonons, permittivity and Born charges with their ground state (40 atoms, 50 k-points, further k-points of its own for the field's response): 68 s on 16 vCPUs (AMD EPYC).", "pydefect, finite-size charge corrections, 46 runs: 2 to 5 s each on 4 vCPUs, summing to 2.3 min.", "Its runs, timed or not, include those on the perfect crystal, and the semilocal search for the defect's structures."]}}